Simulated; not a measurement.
{"fragment": "O3", "formula": "O3", "covered_by": "O*, 10 in the cell, or 9.7 a nm²", "face": "Ir(111)", "about": "Part of a network of reactions for the thermal atomic layer deposition of Ir on itself. The slab was cut from the crystal at rev-vdW-DF2's lattice (a = 3.859 Å), and is 11.1 Å thick, with its lowest 67% of atoms held. In rev-vdW-DF2's tests of this slab with Cl, CO and an adatom, a finer k-mesh than the energies' moved an energy of adsorption by up to 0.02 eV (1.0%), a wider cell (where the site was the same) by 0.05 eV (2.3%), and more held layers by 0.06 eV (2.9%), where the percentages are of those energies' mean size.", "method": "Plane-wave PAW DFT in our DFT code. rev-vdW-DF2 made the structures and vibrations, from starts that learned potentials proposed, and r²SCAN+rVV10, optB88-vdW and RPBE are single points on those structures. optB88-vdW is close kin to rev-vdW-DF2, so their agreement shows little. RPBE has no dispersion, so it binds large fragments too weakly, to the slab and to each other. A star marks what is adsorbed. Energies are electronic, with no zero-point energy unless they say so. PET-MAD ran with D3 dispersion. The slab is Ir96, with its lowest 64 atoms held, in a cell of 1.03 nm² by 27.5 Å, with a dipole correction. Its k-mesh is 2×2 shifted for structures and 3×3 shifted for energies, which are extrapolated from a Gaussian smearing of 0.2 eV. Each energy had a search for lower electronic states. rev-vdW-DF2's also tested for a magnet, and the other methods have spin only where it found one. In a bond or a structure the slab's atoms are marked (s) and the layer's (l), and z is from the slab's highest atom under the layer alone. Atoms count as bonded within 1.22 times the sum of their covalent radii plus 0.1 Å, and hollows of different stacking aren't told apart. Wavenumbers are with the slab held still, so by the reduced mass the stretch of a bond to one of its atoms is too low, by up to about half where that atom is much the lighter. The layer is held still too, so the stretch of a heavy atom's bond to one of its light atoms can be several times too low. The layer's copies are spectators, and whatever the equation names is added to them. Every structure has that same count, which stay whole on the slab but are arranged anew, and its energy is taken against the layer alone, as its own search arranged it, which needn't be the lowest way. What is added can squeeze the spectators into the rest of a small cell, which can cost more than on a wide face at this coverage. Only a metal atom that is added, bare or in a complex, may bond to spectators, and not if one of its ligands is their like. Any other bond to one counts as another species, and so as another step. Whether such a layer would form, or last at a process's temperature, isn't tested here.", "the_layer_alone_in_rev-vdW-DF2": {"copies_by_their_bonds": {"O to 3 Ir": 10}}, "known_errors": ["Against 9 binding energies of H, O and small molecules on Ru, Rh and Ir, derived from measurements, the mean absolute error was 0.33 eV (29% of the mean size) in rev-vdW-DF2, 0.49 (43%) in r²SCAN+rVV10, 0.33 (29%) in optB88-vdW and 0.29 (25%) in RPBE. In rev-vdW-DF2, all of them were too strong. RPBE's error is mostly that of NH₃ and two alkanes, which it binds too weakly or not at all. In rev-vdW-DF2, 7 differences between them of over 0.2 eV (0.61 on average) were 25% off, and 100% had the right sign. So rev-vdW-DF2 missed our pass mark (0.2 eV and 25%, with differences under 50% off and 85% right in sign). Trends between faces are barely tested. No measured case had a halogen, a precursor or a large ligand, or was on Mo or a compound.", "That check is of clean faces. Among spectators only two values were checked, water's binding among O on Ru and CO's barrier to burning among O on Rh (with 0.44 of a layer, against the measured 0.5), and the mean absolute error was 0.18 eV (20% of the mean size) in rev-vdW-DF2, 0.33 (37%) in r²SCAN+rVV10, 0.18 (21%) in optB88-vdW and 0.27 (30%) in RPBE. These are too few for a pass.", "A lower arrangement may exist. A fragment that is no step's reactant has seldom had such a start.", "Of 161 random states and tops on covered faces, a search twice as long from another seed found one lower by over 0.1 eV for 29 (18%), by 1.12 eV at most, and only a higher one for 25. It found one for 1 of the 2 that had none.", "In 14 random cases with no spin in the narrower cells, VASP's r²SCAN+rVV10 gave the saddles' heights over their two ends within 0.008 eV of this program's on average (1.0% of their mean size), and 0.04 eV at worst."], "search": "The learned potential PET-MAD relaxed 56 starts, and then 32 changes to the lowest. The starts brought the free molecule down onto the layer or into a hole in it, or took its poses from the clean face, so a lower form may lie behind a barrier. One more had DFT's state on the clean face, held while the spectators settled. Some were set aside, as it broke up (11 starts). Another learned potential relaxed the lowest again. DFT relaxed 7 of the proposed structures.", "reaction": "O3(g) → O3*", "its_energy_eV": {"covered": {"rev-vdW-DF2": -1.59, "r²SCAN+rVV10": -1.99, "optB88-vdW": -1.63, "RPBE": -0.58, "range": "1.41 eV, 97% of their mean size (0.40 eV without RPBE)", "signs": "agree"}, "clean": {"rev-vdW-DF2": -2.67, "r²SCAN+rVV10": -3.07, "optB88-vdW": -2.73, "RPBE": -1.75}}, "rise_from_the_clean_face_eV": {"rev-vdW-DF2": 1.09, "r²SCAN+rVV10": 1.08, "optB88-vdW": 1.1, "RPBE": 1.17, "range": "0.09 eV, 8% of their mean size (0.02 eV without RPBE)", "signs": "agree"}, "in_rev-vdW-DF2": {"bonded": "O to 1 Ir (×2)", "bonded_on_the_clean_face": "O to 2 Ir; O to 1 Ir", "bonds_to_the_slab_Å": {"O1–Ir(s)": [2.0], "O3–Ir(s)": [2.0]}, "own_bonds_Å": {"O1–O2": 1.43, "O2–O3": 1.42}, "bader_charge_e": -0.71, "bader_charges_e": {"O1": -0.36, "O2": 0.01, "O3": -0.36}, "work_function_eV": {"the_layer_alone": 6.36, "with_it": 6.67}, "wavenumbers_cm-1": "106 145 187 264 293 411 516 571 778", "to_the_nearest_spectators_Å": ["O3–O(l) 3.19", "O1–O(l) 3.19", "O2–O(l) 3.25"], "structure_Å": "O1 0.00 0.00 1.92; O2 0.00 -1.36 2.36; O3 1.17 -2.03 1.92; Ir(s) -0.08 0.16 -0.07; Ir(s) 1.27 -2.17 -0.07; O(l) 3.95 -0.62 1.23; O(l) 2.61 1.69 1.23; O(l) -2.65 -2.88 1.25"}, "doubts": ["Some of these results are doubtful; see the notes after them."], "notes_on_the_results": {"doubts": ["In rev-vdW-DF2 1 of 7 starts of O3* didn't stay as they were. The lowest of those became O2* + O*, 0.15 eV above the given state, which may be short-lived.", "On PET-MAD 11 of 56 starts of O3* broke up, so it may split where it reaches the slab, as most of those starts put it in a ready hole in the layer. Its state is only the lowest that stayed whole.", "In rev-vdW-DF2 1 of 2 starts of O3* on the clean face didn't stay as they were. The lowest of those became O2* + O*, 2.06 eV below the given state, which may be short-lived.", "On PET-MAD 43 of 48 starts of O3* on the clean face broke up, so it may split as it lands. Its state is only the lowest that stayed whole."]}, "run_times": ["a search for a fragment's layers with the learned potential PET-MAD (114 atoms): 1,346 s on 16 vCPUs (AMD EPYC).", "anneals by molecular dynamics, and relaxations with a learned potential, and not DFT (106 atoms): 139 s on one shared H100.", "relaxations with a learned potential, and not DFT, 2 runs (106 to 109 atoms): 1 to 2 s each on one shared H100.", "rev-vdW-DF2 relaxation of a slab in our DFT code, 12 runs (106 to 109 atoms): 57 to 422 s each on 16 vCPUs (AMD EPYC, Intel Xeon).", "rev-vdW-DF2 single point on a slab in our DFT code, with a search for lower electronic states, 6 runs (106 to 109 atoms): 38 to 960 s each on 16 vCPUs (AMD EPYC).", "a search for a fragment's poses with the learned potential PET-MAD (99 atoms): 410 s on 16 vCPUs (AMD EPYC).", "a search for a fragment's poses among spectators with the learned potential PET-MAD (109 atoms): 861 s on 16 vCPUs (AMD EPYC).", "a search for spectators' places around a held fragment with the learned potential PET-MAD (109 atoms): 205 s on 16 vCPUs (Intel Xeon).", "r²SCAN+rVV10 single point on a slab in our DFT code, with a search for lower electronic states, 3 runs (106 to 109 atoms): 225 to 597 s each on 16 vCPUs (AMD EPYC, Intel Xeon).", "optB88-vdW single point on a slab in our DFT code, with a search for lower electronic states, 3 runs (106 to 109 atoms): 71 to 203 s each on 16 vCPUs (AMD EPYC, Intel Xeon).", "RPBE single point on a slab in our DFT code, with a search for lower electronic states, 3 runs (106 to 109 atoms): 48 to 174 s each on 16 vCPUs (AMD EPYC, Intel Xeon).", "rev-vdW-DF2 force constants of an adsorbate by finite differences in our DFT code (109 atoms): 981 s on 16 vCPUs (Intel Xeon).", "rev-vdW-DF2 relaxation with a molecule's height held in our DFT code, with the learned potential PET-MAD choosing the steps, 2 runs (109 atoms): 284 to 395 s each on 16 vCPUs (AMD EPYC, Intel Xeon).", "r²SCAN+rVV10 single point on a slab in our DFT code, with a search for lower electronic states (109 atoms): 679 s on 32 vCPUs (AMD EPYC).", "optB88-vdW single point on a slab in our DFT code, with a search for lower electronic states (109 atoms): 837 s on 32 vCPUs (Intel Xeon).", "RPBE single point on a slab in our DFT code, with a search for lower electronic states (109 atoms): 674 s on 32 vCPUs (Intel Xeon)."]}